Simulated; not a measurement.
{"formula": "Ti6NiSn2", "space_group": "P-62m", "property": "plasma frequency and Fermi velocity", "method": {"name": "r²SCAN", "program": "The DFT code and BoltzTraP2 26.3.1", "known_error": "In our tests on 28 metals, its plasma frequencies missed the measured ones by 13% in the median and were mostly too high, most of all in the magnets Fe and FeSn, at 1.7 and 2.6 times the measured."}, "notes": ["BoltzTraP2 interpolated the bands from 795 irreducible k-points. The sums over the Fermi surface are at 300 K, without spin–orbit coupling. The plasma frequency is Drude's, unscreened. All electrons are taken to have one mean free path λ, which isn't calculated. Correlations that make electrons heavier are left out.", "These are the figures of the magnetic order that is given, and can change much with that order.", "The remaining notes are on the crystal's structure and ground state.", "r²SCAN can give a metal moments that are too large, or that the real one lacks, and can choose the wrong order."], "structure": {"cell": {"a": 7.454, "c": 3.293}, "sites": [["Ti", "3f", 0.3829, 0, 0], ["Ti", "3g", 0.7587, 0, 0.5], ["Ni", "1a", 0, 0, 0], ["Sn", "2d", "1/3", "2/3", 0.5]], "relaxed_in": "r²SCAN", "starting_structure": "a calculated one from the Alexandria database"}, "values": {"plasma_frequency_eV": 1.87, "rms_fermi_velocity_1e5_m_per_s": 2.09, "resistivity_times_mean_free_path_1e-16_ohm_m2": 33.8, "lowest_plasma_frequency_eV": 1.04, "highest_plasma_frequency_eV": 2.89, "resistivity_times_mean_free_path_along_best_axis_1e-16_ohm_m2": 15.9, "resistivity_times_mean_free_path_along_worst_axis_1e-16_ohm_m2": 77.2}, "ground_state": {"method": "r²SCAN", "program": "dft", "energy_above_hull_meV_per_atom": 30, "magnetic_order": "antiferromagnetic"}, "notes_on_the_results": {"notes": ["The plasma frequency is 1.04 eV in the ab plane and 2.89 along c, with a root mean square of 1.87. On their own k-mesh, these sums have 0.54 states per eV and atom at the Fermi level.", "The resistivity times λ is 77.2 × 10⁻¹⁶ Ω m² in the ab plane and 15.9 along c, with a harmonic mean of 33.8."]}, "run_times": {"this_property": ["r²SCAN single point with band energies, 8 runs (18 atoms, 512 k-points, spin-polarised): from 1.7 min (bands at 48 k-points) to 4.3 min (bands at 320 k-points) on 16 vCPUs (AMD EPYC), summing to 26 min.", "BoltzTraP2, band interpolation and Boltzmann transport, 4 runs (18 atoms, 22 bands): from 5 s (48 irreducible k-points) to 11 s (795 irreducible k-points) on 4 vCPUs (AMD EPYC), summing to 29 s.", "Together these used 7.0 vCPU-hours."]}}